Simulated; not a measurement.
{"formula": "La3MgZn8", "space_group": "R3m", "property": "optical response and colour of a metal", "method": {"name": "r²SCAN", "program": "dft", "known_error": "In our tests on 21 metals, its reflectance near 633 nm missed the measured one by 4 percentage points in the median, but by 19 to 28 in copper, TiN and AuAl₂, and in an earlier test by 38 in VN."}, "notes": ["The spectrum is that of independent particles, without local fields or spin–orbit coupling. The free electrons' damping isn't calculated, but taken as 0.1 eV. The transitions between bands are smeared by 0.1 eV, and their lifetimes, which would smooth peaks and dips, are left out.", "A reflectance is a flat surface's at normal incidence, and the colour is that of its mirror reflection in daylight. They and ε are means over polarisations. The film is free-standing and has that mean ε, and the sunlight is AM1.5G. The sphere is far smaller than the wavelength, and a value for a range is a mean over photon energy.", "r²SCAN misplaces the f levels of La, so the transitions from or to them are unreliable.", "The lowest plasmon is taken as the first energy at which ε₁ rises through zero with an ε₂ under 2, or under 5 if that zero is sharp. The strongest peak of energy loss can lie far higher. Over 8 eV ε₁ often grazes zero, so the plasmon can be many eV wide, and another zero could have counted. Its energy hasn't been tested against measurement."], "values": {"unscreened_plasma_energy_of_free_electrons_eV": 3.24, "least_unscreened_plasma_energy_over_polarisations_eV": 2.68, "polarisation_of_plasmon_and_onset": "across c", "lowest_plasmon_eV": 11.84, "interband_onset_eV": null, "reflectance_percent": {"450 nm": 69, "550 nm": 70, "633 nm": 71, "650 nm": 71}, "permittivity_at_633_nm": {"ε1": -16, "ε2": 26}, "interband_ε2": {"0.5 eV": 118, "0.75 eV": 92, "1 eV": 60, "1.25 eV": 47, "1.5 eV": 39, "2 eV": 24, "3 eV": 9.8, "5 eV": 6.0}, "plasmonic_quality_−ε1/ε2_at_633_nm": 0.64, "colour_CIELAB": {"L*": 87, "a*": 1, "b*": 1, "C*": 1}, "sunlight_absorbed_by_an_opaque_piece_percent": 29, "daylight_through_a_10_nm_film_percent": 19, "width_of_hyperbolic_range_eV": 0.0, "absorption_of_a_small_sphere_in_water_um2_per_um3": {"400 to 700 nm": 13, "700 to 1350 nm": 3.1}, "mean_interband_ε2_from_800_to_2500_nm": 68}, "structure": {"cell": {"a": 5.534, "c": 27.227}, "sites": [["La", "3a", 0, 0, 0], ["La", "3a", 0, 0, 0.1254], ["La", "3a", 0, 0, 0.5029], ["Mg", "3a", 0, 0, 0.6281], ["Zn", "3a", 0, 0, 0.3145], ["Zn", "3a", 0, 0, 0.8131], ["Zn", "9b", 0.1646, 0.8354, 0.8983], ["Zn", "9b", 0.1671, 0.8329, 0.3955]], "relaxed_in": "r²SCAN", "starting_structure": "a calculated one from the Alexandria database"}, "ground_state": {"method": "r²SCAN", "program": "dft", "energy_above_hull_meV_per_atom": 83, "magnetic_order": "none"}, "notes_on_the_results": {"notes": ["The free electrons' plasma energy is 3.24 eV (3.5 across c and 2.7 along c). The plasmon is given for light polarised across c, where the crystal conducts best. With the transitions between bands, the lowest plasmon lies at 11.84 eV, where that polarisation's ε₁ rises through zero and ε₂, with the free electrons' part, is 0.55.", "For light polarised across c, the ε₂ of the transitions between bands is already over 1 at 0.3 eV, the lowest energy that is looked at, so no onset is given. A clear window, in which it stays under 1 just above the plasmon, is looked for only where the plasmon lies under 5 eV.", "At 633 nm, depending on the polarisation, it reflects 72% across c and 70% along c, a contrast of 2 points.", "The absorption of a small sphere of it in water has no strong, clear peak between 0.5 and 5 eV, but rises to 85 μm² per μm³ by 5 eV. The sphere's plasmon needs ε₁ near −3.5 and a small ε₂.", "From 0.3 eV, the lowest energy that is looked at, to 0.66 eV, ε₁ is negative for one polarisation and positive for another. But to count as hyperbolic it has to be larger in size than ε₂ in both, and no such range is 0.05 eV wide. Within that stretch it comes nearest at 0.34 eV, where ε is −30 + 169i across c and 27 + 129i along c."]}, "run_times": {"this_property": ["r²SCAN single point with independent-particle optics (12 atoms, 256 k-points, 179 bands, k·p interpolation between the k-points): 2.6 min on 4 vCPUs (Intel Xeon)."]}}